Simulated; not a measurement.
{"formula": "MoNi2Si3", "space_group": "Pmc2_1", "property": "electric field gradients and quadrupole couplings", "method": {"name": "r²SCAN", "program": "our DFT code", "known_error": "In our tests on 74 crystals, 83 quadrupole couplings of various elements lay typically 10% from the measured ones, and within 25% four times in five, though small ones can be far off."}, "notes": ["The gradients are for atoms at rest. Vzz is the tensor's principal value of largest size. A coupling is the size of eQVzz/h, for the isotope's tabulated quadrupole moment Q (Stone, IAEA, INDC(NDS)-0833, 2021). A site's number counts its element's sites in the structure's order."], "caution": "Some of these results are doubtful; see the notes after them.", "values": {"sites": {"Mo": {"Vzz_1e21_V_per_m2": -2.06, "asymmetry": 0.53, "Vzz_axis": "at 53° to its shortest bond (to Si)", "isotope": "95Mo", "quadrupole_coupling_size_MHz": 1.09, "highest_NQR_line_MHz": 0.313}, "Ni1": {"Vzz_1e21_V_per_m2": 1.66, "asymmetry": 0.95, "isotope": "61Ni", "quadrupole_coupling_size_MHz": 6.5, "highest_NQR_line_MHz": 3.7}, "Ni2": {"Vzz_1e21_V_per_m2": 1.78, "asymmetry": 0.13, "isotope": "61Ni", "quadrupole_coupling_size_MHz": 6.98, "highest_NQR_line_MHz": 3.5}, "Si1": {"Vzz_1e21_V_per_m2": -1.94, "asymmetry": 0.33}, "Si2": {"Vzz_1e21_V_per_m2": -4.85, "asymmetry": 0.56}, "Si3": {"Vzz_1e21_V_per_m2": 2.95, "asymmetry": 0.73}}}, "structure": {"cell": {"a": 3.414, "b": 8.656, "c": 5.189}, "sites": [["Mo", "2a", 0, 0.1045, 0], ["Ni", "2a", 0, 0.2274, 0.4981], ["Ni", "2b", 0.5, 0.462, 0.5223], ["Si", "2a", 0, 0.3903, 0.8398], ["Si", "2b", 0.5, 0.0864, 0.6515], ["Si", "2b", 0.5, 0.2856, 0.1955]], "relaxed_in": "r²SCAN", "starting_structure": "a calculated one from the Alexandria database"}, "ground_state": {"method": "r²SCAN", "program": "our DFT code", "energy_above_hull_meV_per_atom": 49, "magnetic_order": "none"}, "notes_on_the_results": {"notes": ["By Löwdin's projections, Mo's d orbitals hold 5.67 electrons, and dxy + dx²−y² − (dxz + dyz)/2 − dz² is +0.02, with z along the axis of Vzz. These counts move charge from anions to cations, so they compare only between sites with like neighbours, and to about 0.03 electron. A positive imbalance makes Vzz more positive, but uneven p orbitals, which aren't counted, often outweigh it.", "The gradient at Ni1 and Ni2 is less sure than the known error says. In our repeats of gradients over 0.3 × 10²¹ V/m² that passed our other checks, our DFT code's and VASP's sizes differed by over a quarter at 17 of 48 sites of Ni and 12 of 44 of Ir, against 4% of all others.", "At Ni1, Ni2, Si1, Si2 and Si3, a coarser mesh of k-points may change the gradient by up to a quarter, or by 0.04 × 10²¹ V/m² where it is small.", "Where the asymmetry is near 1, Vzz's sign and axis say little."]}, "run_times": {"this_property": ["Our DFT code, r²SCAN single point with electric field gradients (12 atoms, 1,200 k-points): 28 s on 16 vCPUs (AMD EPYC).", "Our DFT code, r²SCAN single point with electric field gradients (12 atoms, 560 k-points): 46 s on 4 vCPUs (AMD EPYC).", "Our DFT code, r²SCAN single point (12 atoms, 560 k-points): 60 s on 4 vCPUs (AMD EPYC).", "Together these used 15 vCPU-minutes."]}}